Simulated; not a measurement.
{"material": "Pm-3m FeNi₃(100) on Fm-3m NbN(100)", "family": "joints between two conductors", "design": {"substrate": "NbN", "film": "FeNi3", "fit": 1}, "method": "One abrupt interface between two stoichiometric slabs in vacuum, at 0 K, with the film strained to the substrate. Indices are on the axes of each space group's standard setting. Each crystal was relaxed beforehand in r²SCAN+rVV10 in VASP. The learned potential PET-MAD ranked its faces and endings, and with D3 chose the arrangement, and but for magnetic metals and some other magnets set the film's thinning and inner displacements and each slab's far face, which DFT holds as they are. r²SCAN+rVV10 in our DFT code (PAW, 480 eV, dipole correction) relaxed up to 6 Å on each side of the interface, and the same atoms of each slab alone, for up to three pairs of endings. The values are those of the pair with the highest work of separation less the cost of its two cuts, which is the potential's less what the bare slabs gain in DFT.", "check_against_measurements": {"summary": "The works were compared with published values for 30 pairs. The 6 pairs of solid elements, whose values rest on estimated surface energies, were 0.27 J/m² off (root mean square), but the 24 of a metal on a carbide, nitride or boride, mostly measured as liquid drops and then raised by 28% (the median by which the solid metals' calculated surface energies exceed their liquids' measured surface tensions), were 1.3 J/m² too high on average, and their differences hardly beat predicting none (1.15 against 1.26 J/m²). The work functions of 41 faces, nearly all of elements, were 0.31 eV off, and 0.11 eV too low on average. Works between other compounds, and the distance, are unchecked. About a fifth of the library was added after this comparison: most of its magnets, ordered alloys and semimetals, every crystal of over 24 atoms, and those with Pr, Nd or a noble gas.", "properties": {"work of separation": {"bar": "missed, with an error in a change of 1.18 J/m², against a bar of 0.45 and 1.44 for predicting no change", "least_change_taken_as_resolved": "1.45 J/m²"}, "contact potential": {"bar": "missed, with an error in a change of 0.41 eV, against a bar of 0.30 and 0.82 for predicting no change", "least_change_taken_as_resolved": "0.45 eV"}}}, "warnings": ["Nothing tests how far the two crystals would react in time, or whether this interface could be grown. Other faces, endings or oxygen contents can give very different values."], "substrate": {"formula": "NbN", "space_group": "Fm-3m", "lattice_lengths_A": [4.404, 4.404, 4.404], "face": "(100)", "cells_in_the_ending": 1, "outer_planes_before_relaxing": "NbN, NbN at 2.2 Å", "on_the_relaxed_bare_face": "each element's outermost atom lies at a depth of 0.0 Å for N and 0.3 Å for Nb", "bare_work_function_eV": 2.91}, "film": {"formula": "FeNi3", "space_group": "Pm-3m", "lattice_lengths_A": [3.505, 3.505, 3.505], "face": "(100)", "cells_in_the_ending": 1, "outer_planes_before_relaxing": "Ni₂, FeNi at 1.8 Å", "on_the_relaxed_bare_face": "each element's outermost atom lies at a depth of 0.0 Å for Ni and 1.7 Å for Fe", "note": "The lattice lengths are the unstrained crystal's, and the bare levels the strained film's.", "bare_work_function_eV": 4.81}, "fit": "4 cells of FeNi₃(100) on 5 of NbN(100), with [001] along [01-3], in 48.5 Å² and 124 atoms; the film is strained by −0.7% and −0.7% in the plane and +0.7% along its normal", "values": {"work_of_separation_J_per_m2": 2.9, "shortest_distance_across_A": 2.08, "contact_potential_eV": 1.89}, "standard_errors": {}, "definitions": {"work_of_separation_J_per_m2": "The energy to part the interface into two relaxed slabs, with the film still strained.", "shortest_distance_across_A": "The shortest distance between an atom of the substrate and one of the film.", "contact_potential_eV": "The film's work function less the substrate's, on the bare faces that join."}, "search": ["the learned potential PET-MAD, with D3's dispersion, relaxed 32 placings of 2 pairs of endings, and has a work of separation of 2.90 J/m² for this one", "NbN ends, before relaxing and in one cell of its face, in NbN, NbN at 2.2 Å", "FeNi₃ ends, before relaxing and in one cell of its face, in Ni₂, FeNi at 1.8 Å", "the potential has no spin, and was given Cr in place of Fe", "in the search, ferromagnetic FeNi₃ kept its bulk's structure throughout"], "other_endings": ["in the same DFT with FeNi₃ ending in FeNi, Ni₂ at 1.8 Å, which ranks 0.33 J/m² behind: contact potential +1.96 eV and work of separation 2.60 J/m², with a bare work function of 4.87 eV for FeNi₃ and Ni–Nb nearest across (its joined cell's furthest atom, of Nb, moved 0.31 Å)"], "bonding": "shortest distance across 2.08 Å (Ni–N, the film's atom first); contacts within 1.17 times their covalent radii and 0.7 Å of both atoms' shortest: Ni–N 8.2 per nm² at 2.08–2.15 Å, Ni–Nb 24.7 per nm² at 2.35–2.67 Å", "structure": {"cell_A": [[3.114, 6.229, 0.0], [-6.229, 3.114, 0.0], [0.0, 0.0, 40.32]], "symbols": "Nb N Nb N Nb N Nb N Nb N Nb N Nb N Nb N Nb N Nb N Nb N Nb N Nb N Nb N Nb N Nb N Nb N Nb N Nb N Nb N Nb N Nb N Nb N Nb N Nb N Nb N Nb N Nb N Nb N Nb N Fe Ni Ni Ni Fe Ni Ni Ni Fe Ni Ni Ni Fe Ni Ni Ni Fe Ni Ni Ni Fe Ni Ni Ni Fe Ni Ni Ni Fe Ni Ni Ni Fe Ni Ni Ni Fe Ni Ni Ni Fe Ni Ni Ni Fe Ni Ni Ni Fe Ni Ni Ni Fe Ni Ni Ni Fe Ni Ni Ni Fe Ni Ni Ni", "substrate_atoms": 60, "positions_from_the_learned_potential_A": [[-1.55, 4.67, 7.47], [-3.11, 3.12, 7.2], [-3.11, 3.12, 9.4], [-1.56, 4.67, 9.58], [-1.56, 4.67, 11.75], [-3.11, 3.11, 11.75], [-3.02, 3.12, 14.08], [-1.58, 4.74, 13.84], [-1.55, 4.67, 16.08], [-3.14, 3.14, 16.33], [-3.25, 3.26, 18.59], [-1.55, 4.68, 18.18], [-1.55, 7.79, 7.47], [-3.11, 6.23, 7.2], [-3.11, 6.23, 9.4], [-1.56, 7.79, 9.58], [-1.56, 7.79, 11.75], [-3.11, 6.23, 11.75], [-3.07, 6.35, 14.07], [-1.49, 7.86, 13.85], [-1.56, 7.8, 16.08], [-3.11, 6.21, 16.32], [-2.99, 6.38, 18.58], [-1.52, 7.83, 18.26], [-4.67, 4.67, 7.47], [-6.22, 3.12, 7.2], [-6.23, 3.12, 9.4], [-4.67, 4.67, 9.58], [-4.67, 4.67, 11.75], [-6.23, 3.11, 11.75], [-3.11, 9.3, 14.1], [-4.64, 4.7, 13.86], [-4.71, 4.7, 16.08], [-0.01, 0.01, 16.35], [-6.21, 3.12, 18.65], [-4.71, 4.73, 18.28], [1.56, 4.67, 7.47], [0.01, 3.12, 7.2], [0.0, 3.12, 9.4], [1.56, 4.67, 9.58], [1.56, 4.67, 11.75], [0.0, 3.11, 11.75], [-0.06, 3.14, 14.09], [1.5, 4.68, 13.85], [1.58, 4.66, 16.08], [0.01, 3.13, 16.35], [-0.14, 2.99, 18.61], [1.6, 4.64, 18.27], [-1.55, 1.56, 7.47], [0.01, 6.23, 7.2], [0.0, 6.23, 9.4], [-1.56, 1.56, 9.58], [-1.56, 1.56, 11.75], [0.0, 6.23, 11.75], [-0.03, 6.26, 14.09], [-1.53, 1.5, 13.85], [-1.56, 1.59, 16.08], [0.02, 6.24, 16.33], [0.15, 6.11, 18.59], [-1.59, 1.53, 18.28], [-1.5, 4.73, 33.12], [0.84, 5.51, 33.12], [-0.72, 6.29, 31.36], [0.06, 3.95, 31.36], [-1.5, 4.73, 29.59], [0.84, 5.51, 29.59], [-0.72, 6.29, 27.83], [0.06, 3.95, 27.83], [-1.5, 4.73, 26.06], [0.84, 5.51, 26.06], [-0.72, 6.29, 24.3], [0.06, 3.95, 24.3], [-1.5, 4.73, 22.53], [0.84, 5.51, 22.53], [-0.72, 6.29, 20.77], [0.06, 3.95, 20.77], [-3.06, 1.62, 33.12], [-0.72, 2.4, 33.12], [-2.28, 3.18, 31.36], [-1.5, 0.84, 31.36], [-3.06, 1.62, 29.59], [-0.72, 2.4, 29.59], [-2.28, 3.18, 27.83], [-1.5, 0.84, 27.83], [-3.06, 1.62, 26.06], [-0.72, 2.4, 26.06], [-2.28, 3.18, 24.3], [-1.5, 0.84, 24.3], [-3.06, 1.62, 22.53], [-0.72, 2.4, 22.53], [-2.28, 3.18, 20.77], [-1.5, 0.84, 20.77], [-4.61, 6.29, 33.12], [-2.28, 7.07, 33.12], [-3.84, 7.85, 31.36], [-3.06, 5.51, 31.36], [-4.61, 6.29, 29.59], [-2.28, 7.07, 29.59], [-3.84, 7.85, 27.83], [-3.06, 5.51, 27.83], [-4.61, 6.29, 26.06], [-2.28, 7.07, 26.06], [-3.84, 7.85, 24.3], [-3.06, 5.51, 24.3], [-4.61, 6.29, 22.53], [-2.28, 7.07, 22.53], [-3.84, 7.85, 20.77], [-3.06, 5.51, 20.77], [-6.17, 3.18, 33.12], [-3.84, 3.95, 33.12], [-5.39, 4.73, 31.36], [-4.61, 2.4, 31.36], [-6.17, 3.18, 29.59], [-3.84, 3.95, 29.59], [-5.39, 4.73, 27.83], [-4.61, 2.4, 27.83], [-6.17, 3.18, 26.06], [-3.84, 3.95, 26.06], [-5.39, 4.73, 24.3], [-4.61, 2.4, 24.3], [-6.17, 3.18, 22.53], [-3.84, 3.95, 22.53], [-5.39, 4.73, 20.77], [-4.61, 2.4, 20.77]], "relaxed_positions_A": [[-1.55, 4.67, 7.47], [-3.11, 3.12, 7.2], [-3.11, 3.12, 9.4], [-1.56, 4.67, 9.58], [-1.56, 4.67, 11.75], [-3.11, 3.11, 11.75], [-2.93, 3.14, 13.98], [-1.6, 4.87, 13.82], [-1.52, 4.63, 16.03], [-3.15, 3.11, 16.26], [-3.14, 3.19, 18.57], [-1.57, 4.65, 18.14], [-1.55, 7.79, 7.47], [-3.11, 6.23, 7.2], [-3.11, 6.23, 9.4], [-1.56, 7.79, 9.58], [-1.56, 7.79, 11.75], [-3.11, 6.23, 11.75], [-3.12, 6.42, 13.99], [-1.39, 7.84, 13.87], [-1.59, 7.73, 16.07], [-3.11, 6.2, 16.27], [-3.02, 6.24, 18.58], [-1.54, 7.8, 18.33], [-4.67, 4.67, 7.47], [-6.22, 3.12, 7.2], [-6.23, 3.12, 9.4], [-4.67, 4.67, 9.58], [-4.67, 4.67, 11.75], [-6.23, 3.11, 11.75], [-3.13, 9.15, 13.95], [-4.69, 4.68, 13.95], [-4.63, 4.68, 16.07], [0.02, 0.04, 16.25], [-6.22, 3.11, 18.49], [-4.7, 4.7, 18.34], [1.56, 4.67, 7.47], [0.01, 3.12, 7.2], [0.0, 3.12, 9.4], [1.56, 4.67, 9.58], [1.56, 4.67, 11.75], [0.0, 3.11, 11.75], [-0.2, 3.14, 13.95], [1.38, 4.63, 13.87], [1.6, 4.71, 16.06], [0.03, 3.1, 16.23], [-0.11, 3.08, 18.55], [1.6, 4.63, 18.32], [-1.55, 1.56, 7.47], [0.01, 6.23, 7.2], [0.0, 6.23, 9.4], [-1.56, 1.56, 9.58], [-1.56, 1.56, 11.75], [0.0, 6.23, 11.75], [0.0, 6.25, 14.19], [-1.51, 1.41, 13.88], [-1.63, 1.58, 16.07], [-0.0, 6.21, 16.39], [0.03, 6.09, 18.61], [-1.6, 1.52, 18.35], [-1.56, 4.7, 33.0], [0.78, 5.48, 33.0], [-0.78, 6.26, 31.23], [0.0, 3.92, 31.23], [-1.56, 4.7, 29.47], [0.78, 5.48, 29.47], [-0.78, 6.26, 27.7], [0.0, 3.92, 27.7], [-1.56, 4.7, 25.94], [0.78, 5.48, 25.94], [-0.77, 6.27, 24.18], [0.02, 3.92, 24.19], [-1.55, 4.7, 22.52], [0.85, 5.48, 22.43], [-0.72, 6.19, 20.84], [-0.07, 3.86, 20.8], [-3.11, 1.59, 33.0], [-0.78, 2.37, 33.0], [-2.33, 3.14, 31.23], [-1.56, 0.81, 31.23], [-3.11, 1.59, 29.47], [-0.78, 2.37, 29.47], [-2.33, 3.14, 27.7], [-1.56, 0.81, 27.7], [-3.11, 1.59, 25.94], [-0.78, 2.37, 25.94], [-2.34, 3.13, 24.19], [-1.54, 0.8, 24.18], [-3.1, 1.59, 22.41], [-0.77, 2.31, 22.43], [-2.4, 3.21, 20.81], [-1.52, 1.05, 20.38], [-4.67, 6.26, 33.0], [-2.33, 7.04, 33.0], [-3.89, 7.82, 31.23], [-3.11, 5.48, 31.23], [-4.67, 6.26, 29.47], [-2.33, 7.04, 29.47], [-3.89, 7.82, 27.7], [-3.11, 5.48, 27.7], [-4.67, 6.26, 25.94], [-2.33, 7.04, 25.94], [-3.88, 7.83, 24.18], [-3.13, 5.48, 24.18], [-4.68, 6.25, 22.4], [-2.35, 7.1, 22.44], [-4.12, 7.85, 20.4], [-3.03, 5.54, 20.82], [-6.23, 3.14, 33.0], [-3.89, 3.92, 33.0], [-5.45, 4.7, 31.23], [-4.67, 2.37, 31.23], [-6.23, 3.14, 29.47], [-3.89, 3.92, 29.47], [-5.45, 4.7, 27.7], [-4.67, 2.37, 27.7], [-6.23, 3.14, 25.94], [-3.89, 3.92, 25.94], [-5.46, 4.69, 24.18], [-4.68, 2.38, 24.18], [-6.23, 3.15, 22.18], [-3.96, 3.91, 22.43], [-5.19, 4.66, 20.36], [-4.71, 2.13, 20.41]], "largest_force_eV_per_A": 0.079}, "run_times": ["structure search with the learned potential PET-MAD and D3 (124 atoms): 244 s on 16 vCPUs (AMD EPYC).", "r²SCAN+rVV10 relaxation of a slab in our DFT code, 5 runs (60 to 124 atoms): 86 to 2,331 s each on 16 vCPUs (AMD EPYC, Intel Xeon).", "r²SCAN+rVV10 single point of a slab in our DFT code, 2 runs (124 atoms): 716 to 998 s each on 60 vCPUs (Intel Xeon).", "r²SCAN+rVV10 single point of a slab in our DFT code, 3 runs (60 to 64 atoms): 35 to 308 s each on 16 vCPUs (AMD EPYC)."]}